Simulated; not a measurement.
{"formula": "LiY2MoO6", "space_group": "P2_1/c", "property": "band gap", "method": {"name": "HSE06, without phonons or spin–orbit coupling", "program": "dft", "known_error": "In our one test on a magnet of a 4d or 5d metal HSE06's gap was about 2 eV wider than the measured one, and in 44 magnetic insulators of 3d metals it missed by 0.7 eV on average."}, "notes": ["Whether the gap is direct is judged in the zone of the magnetic cell, which is twice as large as the crystal's primitive cell and folds its bands.", "An atomic sphere holds only a third to three quarters of a 4d or 5d ion's spin.", "The remaining notes are on the crystal's structure and ground state.", "The gap in r²SCAN+U may be too narrow, but a U on Mo or W can also open a gap in a crystal that is really a metal.", "r²SCAN+U can choose the wrong magnetic order, or give one to a crystal that really has none.", "A U can give moments to a compound with one d electron that really has none, as it does the metal SrVO₃, and VO₂, whose ions really pair."], "caution": "Some of these results are doubtful; see the notes after them.", "structure": {"cell": {"a": 5.317, "b": 5.624, "c": 9.186, "beta": 122.91}, "sites": [["Li", "2a", 0, 0, 0], ["Y", "4e", 0.2202, 0.0744, 0.7417], ["Mo", "2d", 0.5, 0, 0.5], ["O", "4e", 0.1366, 0.1854, 0.442], ["O", "4e", 0.264, 0.7145, 0.4325], ["O", "4e", 0.3806, 0.0493, 0.2553]], "relaxed_in": "r²SCAN+U (U = 2.7 eV on Mo)", "starting_structure": "a guess, made by putting other elements into another crystal's structure, and relaxing or resizing it with learned potentials"}, "values": {"band_gap_eV": 1.78, "gap_type": "indirect", "least_direct_gap_eV": 1.85, "sizes_of_the_largest_moments_within_atomic_spheres_μB": {"Mo": 0.5}}, "ground_state": {"method": "r²SCAN+U", "program": "dft", "energy_above_hull_meV_per_atom": 35, "band_gap_eV": 1.39, "magnetic_order": "antiferromagnetic", "kind_of_order_is_decided_in_this_method": false}, "notes_on_the_results": {"notes": ["HSE06 can hold up moments and open a false gap in a compound of a 4d or 5d metal that is really a metal, as many ruthenates and molybdates are.", "The remaining notes are on the crystal's structure and ground state.", "The magnetic order is undecided, since the lowest states are too close to rank with confidence.", "The gap depends on the order: in r²SCAN+U and on the same k-points, another state, with a net moment of 1.0 μB per formula unit, has a gap that is 0.25 eV narrower."]}, "run_times": {"this_property": ["HSE06 single point with band energies (40 atoms, 16 k-points, bands at 3 k-points, spin-polarised): 1.8 min on 16 vCPUs (Intel Xeon).", "HSE06 single point with band energies (40 atoms, 16 k-points, bands at 3 k-points, spin-polarised): 79 s on 32 vCPUs (Intel Xeon).", "PBEsol+U single point, 2 runs (40 atoms, 9 k-points, spin-polarised): 16 to 20 s each on 4 vCPUs (Intel Xeon).", "PBEsol+U search for the lowest filling of the orbitals (40 atoms, 9 k-points, spin-polarised, light settings): 2.6 min on 4 vCPUs (Intel Xeon).", "Together these used 83 vCPU-minutes."]}}